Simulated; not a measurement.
{"formula": "Fe2NiPt3", "space_group": "Cmmm", "property": "relaxed structure and formation energy", "method": {"name": "r²SCAN", "program": "our DFT code", "known_error": "On magnetic metals in our tests, it missed measured formation enthalpies by 0.08 eV per atom and volumes by 2% on average. Its competing phases and elements may have used one too. Put on one zero, their energies agreed within 0.13 meV per atom in nine of ten, but about one magnetic run in fifty ended in another state."}, "notes": ["A learned potential took the relaxation's first steps, and DFT finished it. No distortion of lower symmetry was looked for, except any that an order of spins or orbitals brings, so the crystal may be unstable against one.", "The values with spin–orbit coupling rest on a further run, with no atom moved and the spins started along c. All the others leave it out. In our tests on six compounds, our DFT code and VASP differed by 0.01 eV per atom on average in the coupling's effect on the formation energy.", "The hull is built from a list of measured and predicted phases of these elements, in the same method. Most of those were relaxed by a learned potential and then loosely by DFT, which in a few left the potential's cell as it was.", "In our tests the cohesive energies of 22 transition metals missed by 0.4 eV per atom on average, and a compound carries its elements' errors in proportion.", "The states at the Fermi level are averaged over about 0.1 eV.", "A label such as Pt1 counts that element's sites, in the structure's order.", "The formation energy is relative to ferromagnetic bcc Fe, ferromagnetic fcc Ni and fcc Pt.", "Our list of phases has no other structure of this formula, so none was compared.", "r²SCAN puts the magnetic metals Cr, Fe and Co too low in energy beside many of their compounds, so one that has been made can seem unstable, most of all where that element is among its competing phases. In our tests, the formation energies of CoSb, Co₂P, Zr₂Co, HfCo₂, FeGe, FeSi and Cr₃Si lay about 0.1 to 0.2 eV per atom above measured ones, but those of Pt's alloys with Cr or Fe (CrPt₃, FePt, FePt₃ and Fe₃Pt) lay about as far below.", "r²SCAN can give a metal moments that are too large, or that the real one lacks, and can choose the wrong order."], "structure": {"cell": {"a": 3.87, "b": 11.59, "c": 3.659}, "sites": [["Fe", "4i", 0, 0.3365, 0], ["Ni", "2a", 0, 0, 0], ["Pt", "2c", 0.5, 0, 0.5], ["Pt", "4j", 0, 0.1665, 0.5]], "relaxed_in": "r²SCAN", "before_relaxation": {"source": "a calculated one from the Alexandria database", "space_group": "Cmmm", "cell": {"a": 3.881, "b": 11.59, "c": 3.715}, "sites": [["Fe", "4i", 0, 0.3343, 0], ["Ni", "2a", 0, 0, 0], ["Pt", "2c", 0.5, 0, 0.5], ["Pt", "4j", 0, 0.1663, 0.5]]}}, "values": {"formation_energy_eV_per_atom": -0.309, "energy_above_hull_meV_per_atom": 8, "cohesive_energy_eV_per_atom": 5.48, "band_gap_eV": 0.0, "states_at_fermi_level_per_eV_per_atom": 0.73, "unenhanced_sommerfeld_coefficient_mJ_per_K2_per_mol_of_atoms": 1.72, "density_g_per_cm3": 15.29, "volume_Å3_per_atom": 13.68, "magnetic_order": "ferromagnetic", "kind_of_order_is_decided_in_this_method": true, "net_moment_μB_per_formula_unit": 8.8, "formation_energy_with_spin_orbit_eV_per_atom": -0.296, "band_gap_with_spin_orbit_eV": 0.0, "states_at_fermi_level_with_spin_orbit_per_eV_per_atom": 0.69, "dimensions_of_bonding": 3, "is_polar": false, "nearest_neighbours_Å": {"Fe–Pt": 2.63, "Ni–Pt": 2.66}, "neighbours": {"Fe": "8 Pt (2 at 2.63, 4 at 2.66 and 2 at 2.69 Å), 2 Ni at 2.71 Å and 2 Fe at 2.79 Å [cuboctahedron]", "Ni": "8 Pt at 2.66 Å and 4 Fe at 2.71 Å [cuboctahedron]", "Pt1": "4 Fe at 2.63 Å, 4 Ni at 2.66 Å and 4 Pt at 2.73 Å [cuboctahedron]", "Pt2": "2 Ni at 2.66 Å, 6 Fe (4 at 2.66 and 2 at 2.69 Å) and 4 Pt (2 at 2.73 and 2 at 2.74 Å) [cuboctahedron]"}, "shortest_distances_of_other_pairs_Å": {"Ni–Ni": 3.66}, "lowest_mixture_of_other_formulas": [{"formula": "FeNiPt2", "space_group": "P4/mmm", "share_of_atoms": 0.667, "formation_energy_eV_per_atom": -0.305, "structure_is_from": "the Materials Project"}, {"formula": "FePt", "space_group": "P4/mmm", "share_of_atoms": 0.333, "formation_energy_eV_per_atom": -0.341, "structure_is_from": "the Materials Project"}], "energy_above_that_mixture_meV_per_atom": 8}, "notes_on_the_results": {"notes": ["The relaxed crystal is itself among the listed phases, one from Alexandria."]}, "run_times": {"relaxation_and_ground_state": ["The learned potential PET-OMat, first guess at the structure, which DFT may not use (6 atoms): 8 s on 4 vCPUs (AMD EPYC).", "Our DFT code, r²SCAN single point, 9 runs: from 9 s (6 atoms, 120 k-points, spin-polarised) to 47 s (6 atoms, 1,080 k-points, spin-polarised) on 4 vCPUs (AMD EPYC), summing to 3.1 min.", "Our DFT code, r²SCAN single point, 12 runs (spin-polarised): from 10 s (12 atoms, 270 k-points, light settings) to 25 s (12 atoms, 540 k-points) on 16 vCPUs (AMD EPYC), summing to 3.1 min.", "Our DFT code, r²SCAN relaxation, 5 runs (spin-polarised): from 17 s (6 atoms, 480 k-points, 6 steps) to 39 s (12 atoms, 288 k-points, 7 steps) on 16 vCPUs (AMD EPYC), summing to 2.1 min.", "Our DFT code, r²SCAN single point (6 atoms, 540 k-points, spin-polarised, light settings): 50 s on 4 vCPUs (AMD EPYC).", "Our DFT code, r²SCAN single point with band energies (6 atoms, 1,080 k-points, bands at 415 k-points, spin-polarised): 20 s on 16 vCPUs (AMD EPYC).", "Our DFT code, r²SCAN single point with density of states (6 atoms, 256 k-points, 2,048-point k-mesh for the density of states, spin-polarised): 12 s on 16 vCPUs (AMD EPYC).", "Our DFT code, r²SCAN+SOC single point with density of states (6 atoms, 256 k-points, 2,048-point k-mesh for the density of states): 83 s on 16 vCPUs (AMD EPYC).", "Together these used 2.2 vCPU-hours."]}}